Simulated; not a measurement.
{"step": "CH2CCHCCH* → CH2CCH* + CHC*", "face": "NiAl(100)", "about": "Part of a network of reactions for the thermal atomic layer deposition of NiAl on itself. The slab was cut from the crystal at rev-vdW-DF2's lattice (a = 2.881 Å), and is 8.6 Å thick, with its lowest 57% of atoms held and Al outermost. In rev-vdW-DF2 its surface energy is 26% above that of the lowest face that was tried, (110), at chemical potentials midway between those of the film's equilibria with its two neighbouring solids. In rev-vdW-DF2's tests of this slab with Cl, CO and an adatom, a finer k-mesh than the energies' moved an energy of adsorption by up to 0.02 eV (1.4%), a wider cell (where the site was the same) by 0.007 eV (0.4%), and more held layers by 0.03 eV (1.9%), where the percentages are of those energies' mean size.", "method": "Plane-wave PAW DFT in our DFT code. rev-vdW-DF2 made the structures and vibrations, from starts that learned potentials proposed, and r²SCAN+rVV10, optB88-vdW and RPBE are single points on those structures. optB88-vdW is close kin to rev-vdW-DF2, so their agreement shows little, and RPBE has no dispersion, so it binds large fragments too weakly. A star marks what is adsorbed. Each fragment is alone in its cell on a clean face, where a film that grows is crowded and rough. Energies are electronic, with no zero-point energy unless they say so. The slab is Al48Ni36, with its lowest 48 atoms held, in a cell of 1.00 nm² by 25 Å, with a dipole correction. Its k-mesh is 2×2 shifted for structures and 3×3 shifted for energies, which are extrapolated from a Gaussian smearing of 0.2 eV. Each energy had a search for lower electronic states. rev-vdW-DF2's also tested for a magnet, and the other methods have spin only where it found one. Wavenumbers are with the slab held still, so by the reduced mass the stretch of a bond to one of its atoms is too low, by up to about half where that atom is much the lighter. Reactants and products are each at their lowest found, and apart, from runs that aren't among those timed here. Free molecules and solids were relaxed in rev-vdW-DF2 too, in cells and meshes of their own, and each method has one cutoff for them and the slab. Atoms count as bonded within 1.22 times the sum of their covalent radii plus 0.1 Å, and hollows of different stacking aren't told apart.", "search": "The learned potential PET-MAD began 18 scans and 40 guesses with the bonds half made, and refined the lowest, which it also tried at 24 other places. Another learned potential climbed from 32 copies of the lowest tops. DFT tried 1 of the lowest paths, and a lower one may exist. Moves between sites and conformers are taken to be faster than the step. One calculator jumped between all these structures, which is the likely cause of any warning on its trajectory's energy.", "known_errors": ["Against 15 barriers of small molecules on Ru, Rh, Ir and NiAl, derived from measurements (three are those of functionals that match molecular beams, one of them RPBE), the mean absolute error was 0.41 eV (46% of the mean size) in rev-vdW-DF2, 0.50 (55%) in r²SCAN+rVV10, 0.35 (39%) in optB88-vdW and 0.16 (18%) in RPBE. On average rev-vdW-DF2 put the 7 from the gas 0.56 eV (77%) too low, the 5 splittings on the surface 0.29 eV (31%) too low and the 3 recombinations 0.28 eV (22%) too high. In rev-vdW-DF2, 29 differences between them of over 0.2 eV (0.87 on average) were 58% off, and 86% had the right sign. So rev-vdW-DF2 missed our pass mark (0.2 eV and 25%, with differences under 50% off and 85% right in sign). RPBE met it. Trends between faces are barely tested. No measured case had a halogen, a precursor or a large ligand, or was on Mo or a silicide.", "A random 162 steps were searched again on PET-MAD alone, about three times as hard and from another seed. In rev-vdW-DF2 its top was over 0.1 eV lower (about 14% of a typical barrier) in 24, and that much higher in 11. Only 10 of the lower ones were converged saddles that lead to the products, and those were at most 0.5 eV lower.", "As a test of the program alone, VASP made r²SCAN+rVV10 single points on the same structures for 1099 steps of smaller fragments without spin. Its barriers differed from our DFT code's by a mean 0.004 eV (0.6% of their mean size), and by at most 0.03."], "outcome": "The top is a saddle that was converged on DFT's forces, with a negative curvature along its mode. DFT relaxations from its two sides gave the structures before and after it. Those could stop at 0.05 eV/Å, so either may be a shelf and no true minimum.", "top_above_the_reactants_eV": {"rev-vdW-DF2": 1.37, "r²SCAN+rVV10": 1.37, "optB88-vdW": 1.37, "RPBE": 1.52, "range": "0.15 eV, 11% of their mean size (0.00 eV without RPBE)"}, "top_above_the_free_molecule_eV": {"rev-vdW-DF2": -3.17, "r²SCAN+rVV10": -3.48, "optB88-vdW": -3.19, "RPBE": -1.84, "range": "1.64 eV, 56% of their mean size (0.31 eV without RPBE)", "signs": "agree"}, "reaction_energy_eV": {"rev-vdW-DF2": -0.18, "r²SCAN+rVV10": -0.25, "optB88-vdW": -0.23, "RPBE": -0.1, "range": "0.15 eV, 79% of their mean size (0.07 eV without RPBE)", "signs": "agree"}, "rates": {"about": "By transition-state theory, at kT/h over the highest in free energy of the top and the two sides, with no tunnelling, diffusion or count of equivalent paths. Where two fragments meet, a constant is per site, and is to be multiplied by both coverages. The adsorbate's atoms vibrate harmonically on a rigid slab, with imaginary modes and those under 50 cm⁻¹ raised to that, which understates the entropy of what is loosely bound.", "°C": [200, 300, 400], "forward": {"rev-vdW-DF2_zero_point_change_to_the_top_eV": -0.08, "rev-vdW-DF2_prefactor_over_the_top_at_300_°C_per_s": "1.1e+13", "log10_rate_constant_per_s": {"rev-vdW-DF2": [-0.8, 1.7, 3.4], "r²SCAN+rVV10": [-0.8, 1.7, 3.4], "optB88-vdW": [-0.8, 1.7, 3.4], "RPBE": [-2.3, 0.4, 2.4], "range": [1.5, 1.3, 1.0], "range_without_RPBE": [0.0, 0.0, 0.0]}}, "backward": {"rev-vdW-DF2_zero_point_change_to_the_top_eV": -0.02, "rev-vdW-DF2_prefactor_over_the_top_at_300_°C_per_s": "8.8e+12", "log10_rate_constant_per_s": {"rev-vdW-DF2": [-3.5, -0.6, 1.4], "r²SCAN+rVV10": [-4.2, -1.2, 0.9], "optB88-vdW": [-4.0, -1.0, 1.1], "RPBE": [-4.2, -1.1, 1.0], "range": [0.7, 0.6, 0.5], "range_without_RPBE": [0.7, 0.6, 0.5]}}, "from_the_gas": {"about": "Of an ideal gas that is trapped at every collision, and then either leaves or takes this step, on 15 sites a nm².", "collisions_per_site_and_s_at_10_Pa": [10000.0, 9200.0, 8500.0], "log10_chance_per_collision": {"rev-vdW-DF2": [0.0, 0.0, 0.0], "r²SCAN+rVV10": [0.0, 0.0, 0.0], "optB88-vdW": [0.0, 0.0, 0.0], "RPBE": [0.0, 0.0, 0.0], "range": [0.0, 0.0, 0.0], "range_without_RPBE": [0.0, 0.0, 0.0]}}}, "in_rev-vdW-DF2": {"apart": {"CH2CCHCCH*": "C to 2 Al (×3); C to 1 Al (×2)", "CH2CCH*": "C to 2 Al (×2); C to 1 Al", "CHC*": "C to 4 Al and 1 Ni; C to 2 Al"}, "along_the_path": {"before": {"eV_against_the_top_on_the_structures_mesh": -1.36, "parting_C3–C4_Å": 1.41, "bonded": "C to 2 Al (×3); C to 1 Al (×2)"}, "top": {"eV_against_the_top_on_the_structures_mesh": 0.0, "parting_C3–C4_Å": 2.05, "bonded": "C to 2 Al (×2); C to 3 Al and 1 Ni; C to 1 Al (×2)"}, "after": {"eV_against_the_top_on_the_structures_mesh": -0.35, "parting_C3–C4_Å": 2.78, "bonded": "C to 2 Al (×2); C to 3 Al and 1 Ni; C to 1 Al (×2)"}}, "at_the_top": {"bonds_to_the_slab_Å": {"C1–Al(s)": [2.03, 2.08], "C3–Al(s)": [1.92, 2.25, 2.38], "C3–Ni(s)": [2.23], "C4–Al(s)": [1.97], "C6–Al(s)": [2.02, 2.46], "C7–Al(s)": [2.1]}, "own_bonds_Å": {"C1–H2": 1.1, "C1–C3": 1.43, "C4–H5": 1.1, "C4–C6": 1.43, "C6–C7": 1.45, "C7–H8": 1.1, "C7–H9": 1.1}, "bader_charge_e": -4.01, "bader_charges_e": {"C1": -1.1, "H2": 0.03, "C3": -1.1, "C4": -0.65, "H5": 0.04, "C6": -0.73, "C7": -0.54, "H8": 0.01, "H9": 0.01}, "work_function_eV": {"clean": 4.22, "with_it": 4.17}, "d_band_centre_of_the_bonded_atoms_when_clean_eV": -1.98, "largest_move_of_a_slab_atom_Å": 0.18, "wavenumbers_cm-1": "378i 178 191 230 283 342 386 410 438 494 513 571 664 707 776 851 940 1020 1050 1122 1129 1211 1396 2940 2970 3001 3014", "structure_Å": "C1 0.00 0.00 1.41; H2 0.17 0.00 2.49; C3 -0.91 0.93 0.81; C4 -2.77 1.00 1.67; H5 -2.32 0.90 2.67; C6 -3.73 2.04 1.48; C7 -3.66 3.36 2.08; H8 -4.61 3.82 2.39; H9 -2.83 3.56 2.77; Al(s) 1.33 0.80 0.03; Al(s) -0.20 -1.55 0.11; Ni(s) -0.80 0.51 -1.38; Al(s) -2.77 -0.04 0.00; Al(s) -1.06 2.62 -0.08; Al(s) -5.08 1.67 0.02; Al(s) -3.49 4.08 0.11"}}, "notes": ["No barrier was sought between the gas and its adsorbed state."], "run_times": ["a search for a fragment's poses with the learned potential PET-MAD (93 atoms): 540 s on 16 vCPUs (AMD EPYC).", "a search for a step's saddles with the learned potential PET-MAD (93 atoms): 585 s on 16 vCPUs (AMD EPYC).", "rev-vdW-DF2 search for a saddle and its ends in our DFT code, with the learned potential PET-MAD choosing the steps (93 atoms): 277 s on 16 vCPUs (AMD EPYC).", "rev-vdW-DF2 relaxation of a slab in our DFT code (84 atoms): 53 s on 16 vCPUs (Intel Xeon).", "rev-vdW-DF2 single point on a slab in our DFT code, with a search for lower electronic states, 3 runs (84 to 93 atoms): 25 to 736 s each on 16 vCPUs (AMD EPYC, Intel Xeon).", "r²SCAN+rVV10 single point on a slab in our DFT code, with a search for lower electronic states, 2 runs (84 to 93 atoms): 214 to 245 s each on 16 vCPUs (Intel Xeon).", "optB88-vdW single point on a slab in our DFT code, with a search for lower electronic states, 2 runs (84 to 93 atoms): 37 to 87 s each on 16 vCPUs (AMD EPYC, Intel Xeon).", "RPBE single point on a slab in our DFT code, with a search for lower electronic states, 2 runs (84 to 93 atoms): 58 to 90 s each on 16 vCPUs (Intel Xeon).", "searches for saddles and their ends with a learned potential, and not DFT (93 atoms): 16 s on one shared H100.", "rev-vdW-DF2 force constants of an adsorbate by finite differences in our DFT code, 2 runs (93 atoms): 565 to 1,056 s each on 16 vCPUs (Intel Xeon)."]}